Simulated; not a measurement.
{"material": "amorphous Ge₄₄Ga₂₀Se₃₆", "nominal_atomic_percent": {"Ga": 20.0, "Ge": 44.0, "Se": 36.0}, "how_its_cells_were_made": "A learned potential (a NEP) cooled 6 melts of about 100 atoms (starting temperature 1200 K) at 0.7 K/ps, under 0.3 GPa, and another, PET-MAD, annealed them. VASP, in r²SCAN+rVV10 without spin, then relaxed each glass's atoms and volume at 0 K. The melts were cooled under a load, which was chosen to bring six trial glasses near their measured densities. So fast a quench leaves more disorder than a real glass has, and the composition may really crystallise or unmix.", "cell": "Number 1 of 6. One cell's values scatter about the glass's.", "atoms_in_the_cell": {"Ga": 20, "Ge": 44, "Se": 36}, "structure": {"method": "A learned potential's quench, last relaxed in r²SCAN+rVV10 by our DFT code.", "cubic_cell_side_angstrom": 13.604, "positions_angstrom": {"Ga": [[8.89, 8.1, 10.77], [9.75, 7.79, 6.23], [11.48, 12.1, 3.27], [4.41, 3.33, 3.73], [6.93, 5.71, 4.4], [5.67, 9.86, 1.48], [1.17, 13.1, 0.84], [8.62, 7.39, 2.16], [2.78, 10.95, 3.46], [8.22, 12.46, 3.58], [2.91, 1.9, 12.24], [2.19, 4.01, 6.98], [0.82, 6.73, 12.93], [0.66, 4.7, 3.41], [4.45, 11.64, 11.94], [5.07, 0.05, 1.94], [13.19, 10.39, 3.38], [10.35, 4.76, 4.24], [8.58, 13.37, 7.19], [5.57, 9.04, 5.68]], "Ge": [[10.25, 10.19, 6.44], [10.02, 4.95, 9.69], [11.27, 3.39, 0.96], [2.25, 3.57, 0.28], [11.12, 1.15, 9.41], [7.3, 4.12, 12.14], [5.49, 3.43, 0.23], [13.15, 2.61, 9.56], [12.43, 11.77, 9.86], [2.27, 3.03, 2.66], [10.25, 12.76, 10.63], [9.01, 5.85, 11.76], [10.79, 7.7, 1.04], [1.08, 12.71, 9.66], [10.95, 0.02, 12.93], [1.61, 0.69, 2.89], [6.21, 11.07, 6.96], [2.18, 7.59, 7.56], [12.42, 8.05, 2.82], [2.59, 8.9, 9.84], [8.85, 6.31, 7.96], [12.32, 9.61, 11.03], [3.08, 5.8, 13.14], [9.22, 2.66, 9.56], [3.97, 5.7, 10.75], [12.05, 11.7, 7.36], [3.09, 11.33, 9.96], [13.28, 0.76, 12.97], [13.43, 3.19, 13.42], [5.65, 0.15, 9.5], [12.82, 5.13, 11.95], [7.65, 4.8, 6.5], [10.83, 9.62, 13.07], [0.55, 12.47, 6.17], [2.03, 0.22, 7.67], [4.23, 12.33, 7.96], [12.55, 5.12, 9.43], [5.16, 5.8, 1.0], [7.41, 1.45, 8.46], [5.75, 4.11, 10.12], [10.84, 5.56, 13.37], [0.95, 1.11, 10.98], [6.17, 3.4, 7.72], [9.49, 1.51, 0.79]], "Se": [[6.24, 2.15, 2.47], [6.91, 12.02, 1.53], [11.11, 8.2, 9.59], [6.57, 12.55, 11.31], [8.57, 2.12, 11.84], [4.25, 2.83, 6.22], [9.62, 10.56, 4.06], [13.38, 0.34, 4.39], [0.79, 6.82, 2.05], [0.97, 5.54, 5.62], [1.27, 10.73, 1.59], [7.33, 7.83, 8.97], [3.97, 9.95, 13.52], [0.52, 2.24, 7.31], [8.58, 11.05, 7.99], [4.68, 5.78, 3.46], [4.41, 9.2, 3.45], [11.54, 6.83, 4.82], [6.74, 7.76, 0.66], [8.49, 4.97, 2.65], [0.92, 8.98, 11.88], [4.58, 7.98, 10.8], [10.0, 0.45, 3.24], [7.71, 8.03, 4.54], [4.57, 7.22, 6.87], [11.34, 11.62, 0.71], [3.58, 13.47, 13.55], [9.53, 3.41, 6.0], [1.27, 10.29, 5.27], [12.1, 3.47, 3.28], [6.81, 13.02, 5.43], [10.97, 0.31, 7.02], [3.63, 13.19, 3.92], [8.65, 9.98, 12.23], [2.15, 5.47, 9.02], [4.27, 2.15, 10.24]]}}, "density": {"method": "The volume that VASP's r²SCAN+rVV10 gave after the learned potential's quench.", "known_error": "It was about 4% under the measured density in 32 chalcogenide glasses and films.", "g_per_cm3": 4.9}, "thermal_conductivity": {"method": "Calculated by the harmonic theory of Allen and Feldman, in r²SCAN+rVV10 without spin, by our plane-wave PAW DFT code. That relaxed the cell's atoms again at its volume, to 0.003 eV/Å, and found its force constants by perturbation theory, at 420 eV and Γ. They were interpolated to 4×4×4 wavevectors. The long-ranged forces of the Born charges are left out in this cell, and the levels there are smeared by 0.05 eV. A mode's diffusivity sums its couplings to the others by the heat flux, and we gave that sum's delta function a Gaussian's standard deviation of 0.51 meV, which is four spacings of the lower half of the modes. The modes have Bose–Einstein statistics, and the structure is frozen at every temperature. Anharmonicity, the long free paths of sound waves, any electrons' heat and a film's interfaces are left out.", "known_error": "It usually reads low, and it failed its check on changes. For about 35 chalcogenide glasses and films at room temperature, it gave a median of about 0.75 of the measured value, and 0.6 to 1.15 for eight in ten. Most bulk selenides read about 0.7, as did Ge₂Sb₂Te₅, the best-measured film, while one laboratory's films and two Te-rich glasses mostly read high. It followed the changes among bulk Ge–Ga–Se glasses, but among like tellurides it did worse than assuming none. Other temperatures are unchecked, and many such glasses soften or crystallise below 600 K.", "at_300_k_w_per_m_k": 0.263, "along_x_y_and_z_at_300_k_w_per_m_k": [0.262, 0.269, 0.26], "by_temperature_w_per_m_k": {"100 K": 0.225, "150 K": 0.247, "200 K": 0.256, "250 K": 0.261, "300 K": 0.263, "400 K": 0.266, "500 K": 0.267, "600 K": 0.268}, "notes_on_the_results": {"cautions": ["Its response to a field was very uneven, or off by over 10% by the program's estimate, so it was run again without the field."]}}, "run_times": ["r²SCAN+rVV10 relaxation, perturbation theory with a field and Allen–Feldman sums in our DFT code (100 atoms): 2,909 s on 16 vCPUs (AMD EPYC).", "r²SCAN+rVV10 relaxation, perturbation theory and Allen–Feldman sums in our DFT code (100 atoms): 2,872 s on 16 vCPUs (AMD EPYC)."]}